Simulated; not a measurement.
{"formula": "Mn5(HAsO4)2(AsO4)2·4H2O", "space_group": "C2/c", "property": "magnetic ground state among collinear orders", "method": {"name": "r²SCAN+U (U = 1.7 eV on Mn)", "program": "dft", "known_error": "On oxides and halides with a U in our tests, it told rightly whether a magnet has a net moment or is an antiferromagnet in 158 of 184, missed measured ordered moments by 0.3 μB on average, and gave an order to 10 of 11 that really have none. Its competing phases and elements may have used any of our builds. Put on one zero, their energies agreed within 0.13 meV per atom in nine of ten, but about one magnetic run in fifty ended in another state."}, "notes": ["The moments are spins alone, and a site's is that within a sphere whose radius is about 0.4 of its atom's shortest bond.", "A label such as Mn1 counts that element's sites, in the structure's order.", "In our tests on oxides of divalent Mn or Ni, the gap in r²SCAN with a U was mostly too narrow, by up to 1.8 eV."], "caution": "Some of these results are doubtful; see the notes after them.", "structure": {"cell": {"a": 18.051, "b": 9.311, "c": 9.824, "beta": 96.2}, "sites": [["Mn", "4e", 0, 0.1035, 0.25], ["Mn", "8f", 0.174, 0.0296, 0.862], ["Mn", "8f", 0.1842, 0.4145, 0.8139], ["H", "8f", 0.0201, 0.2928, 0.0155], ["H", "8f", 0.0374, 0.4518, 0.8567], ["H", "8f", 0.0658, 0.4113, 0.2757], ["H", "8f", 0.2075, 0.3721, 0.525], ["H", "8f", 0.2339, 0.1499, 0.5829], ["As", "8f", 0.0838, 0.1835, 0.5876], ["As", "8f", 0.1595, 0.2614, 0.1251], ["O", "8f", 0.0107, 0.3038, 0.5765], ["O", "8f", 0.0685, 0.2712, 0.1569], ["O", "8f", 0.076, 0.0649, 0.713], ["O", "8f", 0.08, 0.4876, 0.3428], ["O", "8f", 0.0841, 0.1043, 0.4337], ["O", "8f", 0.1639, 0.2381, 0.9541], ["O", "8f", 0.1629, 0.2753, 0.6344], ["O", "8f", 0.2017, 0.1213, 0.2102], ["O", "8f", 0.2061, 0.4114, 0.177], ["O", "8f", 0.2435, 0.4227, 0.4721]], "relaxed_in": "r²SCAN+U (U = 1.7 eV on Mn)", "starting_structure": "a calculated one from the Materials Project"}, "values": {"magnetic_order": "ferrimagnetic", "kind_of_order_is_decided_in_this_method": true, "net_moment_μB_per_formula_unit": 5.0, "magnetisation_T": 0.14, "site_moments_μB": {"Mn1": 4.25, "Mn2": -4.26, "Mn3": 4.23}, "list_of_orders": [{"order": "the ground state's order (spins opposed in all of the Mn2–Mn3 pairs at 3.41 Å, all of the Mn1–Mn2 pairs at 3.44 Å and all of the Mn2–Mn3 pairs at 3.90 Å)", "energy_meV_per_magnetic_atom": -5.4}, {"order": "spins opposed in all of the Mn2–Mn3 pairs at 3.41 Å, half of the Mn1–Mn2 pairs at 3.44 Å and all of the Mn2–Mn3 pairs at 3.90 Å", "energy_meV_per_magnetic_atom": -5.3}, {"order": "spins opposed in half of the Mn2–Mn3 pairs at 3.41 Å, 3/4 of the Mn1–Mn2 pairs at 3.44 Å and half of the Mn2–Mn3 pairs at 3.90 Å", "energy_meV_per_magnetic_atom": -4.9}, {"order": "parallel spins", "energy_meV_per_magnetic_atom": 0}]}, "ground_state": {"method": "r²SCAN+U", "program": "dft", "energy_above_hull_meV_per_atom": 0}, "notes_on_the_results": {"notes": ["By their coarse meshes of k-points, the list's energies can be several meV off.", "Spins are opposed in all of the Mn2–Mn3 pairs at 3.41 Å and in all of the Mn1–Mn2 pairs at 3.44 Å.", "This is the lowest state found from 79 collinear starts. The list's distances and energies, per Mn, are from rougher runs with fewer k-points, on the structure relaxed from parallel spins. With the full k-points, and relaxed only where that promised a gain, this state lies 5.4 meV per Mn below parallel spins. Relaxing this order promised next to no gain, so its structure is the one to which the parallel start relaxed. In rougher runs, whose k-points may differ, another magnetic order lies only 1.9 meV per Mn above the one that is given, and has a gap in r²SCAN+U that is about 0.4 eV narrower. The list leaves out further states, from −4.8 up."]}}